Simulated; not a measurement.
{"formula": "V2MoSiO6", "space_group": "P1", "property": "band gap", "method": {"name": "HSE06, without phonons or spin–orbit coupling", "program": "our DFT code", "known_error": "In our tests on 44 magnetic insulators of 3d metals, HSE06 missed the measured gap, mostly an edge of absorption, by 0.7 eV on average, and was usually too wide."}, "notes": ["The least direct gap is taken within one spin.", "HSE06's band edges were sought on its k-mesh, at points where the ground state's bands lie at or near their edges, and where its own levels pointed to a narrower gap. So a place that symmetry doesn't fix is usually taken from those bands, and is only rough.", "An atomic sphere holds only a third to three quarters of a 4d or 5d ion's spin.", "Coordinates of k are in the reciprocal axes of the conventional cell.", "The remaining notes are on the crystal's structure and ground state.", "In r²SCAN+U, our DFT code puts Mo₂O₃, of which our lists have no measured sample, 0.2 eV per Mo below a mixture of Mo and MoO₂, with the metal at its fitted energy. VASP, whose U acts on other orbitals, puts it 0.1 eV above. So the energy of a reaction in which trivalent Mo changes its valence is unsure by a few tenths of an eV per Mo, which can bear on the energy above the hull.", "The gap in r²SCAN+U may be too narrow, but a U on Mo or W can also open a gap in a crystal that is really a metal.", "r²SCAN+U can choose the wrong magnetic order, or give one to a crystal that really has none."], "caution": "Some of these results are doubtful; see the notes after them.", "values": {"band_gap_eV": 1.75, "gap_type": "indirect", "valence_top_at": "zone-boundary point k = (0, 0, 0.5)", "conduction_bottom_at": "near k = (0.13, 0.52, −0.43)", "least_direct_gap_eV": 1.93, "least_direct_gap_at": "zone-boundary point k = (0, 0.5, −0.5)", "sizes_of_the_largest_moments_within_atomic_spheres_μB": {"V": 2.06, "Mo": 1.52}}, "structure": {"cell": {"a": 4.942, "b": 4.96, "c": 5.446, "alpha": 90.57, "beta": 116.69, "gamma": 118.88}, "sites": [["V", "1a", 0, 0, 0], ["V", "1a", 0.0035, 0.5105, 0.5127], ["Mo", "1a", 0.3901, 0.6945, 0.0889], ["Si", "1a", 0.3893, 0.1927, 0.5858], ["O", "1a", 0.2149, 0.3947, 0.3304], ["O", "1a", 0.2258, 0.286, 0.7771], ["O", "1a", 0.4897, 0.9409, 0.7787], ["O", "1a", 0.5035, 0.1057, 0.3319], ["O", "1a", 0.8311, 0.5415, 0.7751], ["O", "1a", 0.9332, 0.8231, 0.3318]], "relaxed_in": "r²SCAN+U (U = 1 eV on V and 2.7 eV on Mo)", "starting_structure": "a calculated one from the Alexandria database"}, "ground_state": {"method": "r²SCAN+U", "program": "our DFT code", "energy_above_hull_meV_per_atom": 107, "band_gap_eV": 0.61, "magnetic_order": "ferrimagnetic"}, "notes_on_the_results": {"notes": ["Both edges belong to the majority spin.", "HSE06 can hold up moments and open a false gap in a compound of a 4d or 5d metal that is really a metal, as many ruthenates and molybdates are.", "The remaining notes are on the crystal's structure and ground state.", "The lowest calculated mixture of competing phases rests on the fitted energy of Mo, with which that metal's compounds are usually off by 0.1 eV for each of its atoms, and seldom by over 0.3. Alloys and other metal-rich compounds of Mo are left out in r²SCAN+U, and one of them might lower the mixture."]}, "run_times": {"this_property": ["Our DFT code, HSE06 single point with band energies, 2 runs (10 atoms, 80 k-points, spin-polarised): 44 s (bands at 1 k-point) and 52 s (bands at 8 k-points) on 16 vCPUs (AMD EPYC)."]}}